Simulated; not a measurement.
{"material": "amorphous Zn₅₇Si₂₂Sn₂₁ oxide", "nominal_atomic_percent": {"O": 58.85, "Si": 9.05, "Sn": 8.64, "Zn": 23.46}, "how_its_cells_were_made": "The learned potential PET-MAD-S 1.6 cooled 6 melts of about 100 atoms (starting temperature 3600 to 4000 K) at 80 to 89 K/ps, with its pressure corrected to DFT's, to 45% of their starting temperature, and then to 300 K in a few ps. VASP, in r²SCAN+rVV10 without spin, then relaxed each glass's atoms and volume at 0 K. Springs kept the hot anions from pairing. So fast a quench leaves more disorder than a real glass has, and the composition may really crystallise or unmix.", "cells": 6, "density": {"method": "The volume that VASP's r²SCAN+rVV10 gave after the learned potential's quench.", "known_error": "It was 4% from the measured density (root mean square) in 45 oxide glasses and dense films.", "g_per_cm3": 5.1}, "thermal_conductivity": {"method": "Calculated by the harmonic theory of Allen and Feldman, in r²SCAN+rVV10 without spin, by our plane-wave PAW DFT code. That relaxed each cell's atoms again at its volume, to 0.003 eV/Å, and found its force constants by perturbation theory, at 500 eV and Γ. They were interpolated to 4×4×4 wavevectors, with the long-ranged forces of the Born charges. A mode's diffusivity sums its couplings to the others by the heat flux, and we gave that sum's delta function a Gaussian's standard deviation of 1.1 to 1.2 meV, which is four spacings of the lower half of the modes. The modes have Bose–Einstein statistics, and the structure is frozen at every temperature. Anharmonicity, the long free paths of sound waves, any electrons' heat and a film's interfaces are left out.", "known_error": "It usually reads low, and it failed its check on films. For about 55 bulk oxide glasses at room temperature, it gave a median 0.8 of the measured value, and 0.65 to 1.1 for eight in ten. About a quarter of those were measured as diffusivities, which we multiplied by our own heat capacities. For 19 oxide and nitride films the median was 0.8 too, but that range was 0.5 to 1.6, and it predicted the changes between one laboratory's films no better than assuming none. In–Zn and In–Ga–Zn oxides read 0.45 to 0.75, and no oxide of Hf or Zr could be checked. Other temperatures are nearly unchecked, and the cold values can be much lower still, as Si₃N₄'s was at 100 K.", "numerical_tests": "In tests on three to fourteen oxide cells each, other k-points, a higher cutoff or HSE06 moved the value at 300 K by under 2%. Twice the atoms moved Al₂O₃'s by 2%, and SiO₂'s by −1 ± 8%. VASP's force constants, with our own sum, agreed within 3% in two cells.", "at_300_k_w_per_m_k": 0.72, "its_standard_error_over_the_cells": 0.007, "by_cell_at_300_k_w_per_m_k": {"1": 0.752, "2": 0.726, "3": 0.719, "4": 0.7, "5": 0.712, "6": 0.709}, "thermal_diffusivity_at_300_k_mm2_per_s": 0.29, "by_temperature_w_per_m_k": {"100 K": 0.428, "150 K": 0.55, "200 K": 0.629, "250 K": 0.682, "300 K": 0.72, "400 K": 0.766, "500 K": 0.793, "600 K": 0.809}}, "minimum_thermal_conductivity": {"method": "Cahill and Pohl's formula, for comparison, with the speeds of sound from Voigt's averages of VASP's r²SCAN+rVV10 elastic constants. For those a learned potential proposed how the ions follow a strain.", "known_error": "For about 75 oxides and nitrides, the value at 300 K was a median 1.0 times the measured one, and 0.7 to 1.6 for eight in ten. Such cells' Young's moduli average about a fifth under the measured ones, so the speeds are probably a tenth low.", "longitudinal_and_transverse_speeds_km_per_s": [5.31, 2.67], "at_300_k_w_per_m_k": 0.98, "at_high_temperature_w_per_m_k": 1.1}, "thermodynamics": {"method": "Our harmonic sums over the same r²SCAN+rVV10 modes of our DFT code, at constant volume.", "known_error": "They weren't checked against measurements. They leave out anharmonicity, expansion, the glass transition and the configurational entropy.", "heat_capacity_j_per_g_k": {"100 K": 0.216, "150 K": 0.312, "200 K": 0.387, "250 K": 0.444, "300 K": 0.487, "400 K": 0.545, "500 K": 0.58, "600 K": 0.602}, "vibrational_entropy_at_300_k_j_per_k_and_mole_of_atoms": 20.1, "zero_point_energy_mev_per_atom": 72.8}, "vibrations": {"method": "Our sums over the same harmonic r²SCAN+rVV10 modes and Allen–Feldman diffusivities of our DFT code, with the cells pooled. A participation ratio is 1 where all atoms share a mode's energy equally.", "known_error": "They weren't checked against measurements. In four cells of various glasses, VASP's wavenumbers agreed within about 5 cm⁻¹ (root mean square). So small a cell describes the lowest band poorly, and overstates a localised mode's participation ratio.", "columns": ["per cent of the modes", "their mean diffusivity in mm²/s", "per cent of the conductivity at 300 K", "their mean participation ratio at Γ", "per cent of the infrared intensity at Γ, by the Born charges of every cell"], "by_wavenumber_per_cm": {"0 to 100": [10.0, 0.53, 24.8, 0.27, 1.0], "100 to 200": [20.9, 0.385, 36.2, 0.35, 5.4], "200 to 300": [15.1, 0.267, 16.9, 0.38, 9.9], "300 to 400": [11.2, 0.166, 7.0, 0.28, 10.5], "400 to 500": [11.6, 0.179, 6.7, 0.25, 15.1], "500 to 600": [11.3, 0.181, 5.6, 0.23, 14.1], "600 to 700": [6.1, 0.111, 1.6, 0.11, 6.6], "700 to 800": [3.0, 0.038, 0.2, 0.04, 4.6], "800 to 900": [4.0, 0.056, 0.3, 0.06, 10.3], "900 to 1000": [4.6, 0.111, 0.5, 0.09, 14.4], "1000 to 1100": [2.1, 0.121, 0.2, 0.05, 7.6], "1100 to 1200": [0.2, 0.037, 0.0, 0.02, 0.3]}}, "dielectric_response": {"method": "Perturbation theory in r²SCAN+rVV10 by our DFT code, on a shifted 2×2×2 mesh, with the ions' part from the harmonic modes at Γ. One soft mode can dominate that part in a cell, so these are medians over every cell.", "known_error": "These weren't themselves checked against measurements. In 356 oxide cells both constants were a median 2% above those of a method in VASP, whose static constant erred by about 25% against measured oxides. That one was 1.6 to 1.8 times too high for five of nine films with much La or Zr, and only 0.4 to 0.6 of the four highest measured constants, those of Nb₂O₅, SrTa₂O₆, LaLuO₃ and a bismuth borate.", "electronic_dielectric_constant": 3.59, "static_dielectric_constant": 11.3, "mean_born_charges_e": {"O": -1.93, "Si": 3.27, "Sn": 3.86, "Zn": 2.15}}, "run_times": ["r²SCAN+rVV10 relaxation, perturbation theory with a field and Allen–Feldman sums in our DFT code, 6 runs (97 to 102 atoms): 423 to 696 s each on 16 vCPUs (AMD EPYC)."]}